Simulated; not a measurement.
{"film": "amorphous InGaZnO₄", "defect": "an oxygen vacancy", "series": "Oxygen vacancies in amorphous InGaZnO₄, from site to site", "method": "Plane-wave PAW DFT in our DFT code, at the one k-point (¼, ¼, ¼) and at the film's own fixed lattice. r²SCAN found the structures, with the middle of a smooth cutoff at 330 eV in the searches and then at 540 eV. HSE06, DD-PBE0 and HISS are single points at those structures, at 510 eV. DD-PBE0 has 1/ε∞ = 0.276 of exact exchange, by the film's calculated ε∞, and HISS is a double range-separated hybrid. An even number of electrons was relaxed without spin, and then tested for a lower magnetic state in r²SCAN, but in the hybrids only at saddles with a narrow gap. \"HSE06, relaxed\" is no single point, but has each structure converged again in HSE06. At each charge DFT relaxed starting structures about the site, and for a full shell that stayed there a learned potential proposed more. The lowest form at the site was taken, which needn't be the lowest in the cell. Where hops were searched, it then settled, step by step, into any lower minimum that it reaches with its electrons kept, either over less than 0.2 eV or, if that minimum is no hop away, by a way no higher than its lowest hop. Values are for the settled form unless they say otherwise. A vacancy lies at that O site of the perfect film which is left over when all O are matched to those by the least movement, so it can move while trapped electrons stay on some of the same metals. An ionised one often settles at another site, and its main level then includes that move. Annealing, which wasn't done, would let an ionised one find lower sites and the glass close up further about it, and so raise its levels. A formation energy has the Fermi level at the conduction edge, counts O from ½O₂ and H from ½H₂ at rest, and has Kumagai and Oba's correction for a charge's images. A level (q/q′) is the Fermi level at which those charges tie. Levels are counted from the same method's conduction edge in the perfect cell, with its atoms at rest, so a negative one is in the gap and a positive one in the band. That edge is at Γ, from a 2×2×2 mesh. Electrons that spread over more than a quarter of the atoms are the band's, and give no value. Atoms' shares and charges, lengths and harmonic wavenumbers are r²SCAN's. A free energy adds the ideal gas and three modes for each atom that comes or goes, and no other change in the film's vibrations or edges. To see whether the glass itself had relaxed, each full shell's form was undone, with any missing O put back in the best of up to 25 holes. A form one hop away wasn't, and may include such a gain. It's the end of one of the lowest few hops, and others may end lower. In, Ga and Zn count as bonded to O within 2.65, 2.35 and 2.5 Å, and to H within 2.45, 2.2 and 2.25. A bond to O is broken or made if it passes that by 0.15 Å on both sides. Coordinates are in Å from the O, the vacant site, the H or the middle of two H.", "film's_making": "The film is modelled by 8 cubic, periodic and stoichiometric cells of 168 atoms, with no surface and no hydrogen of their own. A learned potential cooled each from a melt, at 10 K/ps from 1,900 to 700 K, at no pressure. r²SCAN relaxed the cells to zero pressure, though a cube keeps a shear stress of about 1 GPa, and aged them: it put a vacancy (neutral, and +2) or a proton at each O, or a hydride beside each metal atom, relaxed, undid that and relaxed again, and kept any form that was over 0.04 eV lower with no O–O or metal–metal bond. A wider search can still find lower ones. A sputtered or ALD film isn't made so, and its structure may differ.", "known_errors": "At 34 sites r²SCAN's search was repeated with twice the effort and another seed. Of their 60 forms, 49 kept their energy within 0.05 eV. Seven came out lower, by up to 0.4 eV (about 30% of r²SCAN's gap), and four higher, by up to 0.75. Forms in five compositions were relaxed again in cells eight times as large, in r²SCAN at the lower cutoff and with no new search. Some bare vacancies then gave their electrons to the band, and fell by 0.4 to 1.5 eV (30% of r²SCAN's gap or more), so the small cell can hold forms that a film wouldn't. They were all three neutral ones whose filled level lay within 0.3 eV of the conduction edge, three of 13 from there to 0.7, and seven of nine at +1 within 0.6, but none of 13 deeper forms. With electrons kept at the defect, 39 levels moved by 0.05 eV (root mean square; 4% of that gap), and 81 formation energies by 0.06, but 20 others, in which more than five atoms move over 0.5 Å, by 0.18 (15%). At the same structures, 16 r²SCAN levels differed in VASP by 0.04 eV, and 40 formation energies by 0.07 (root mean squares; 3 and 5% of the gap). From each method's conduction edge, 29 levels lay on average 0.57 eV higher in r²SCAN than in the RPA with G₀W₀'s edge, and 0.40 higher in HSE06 (19 and 14% of G₀W₀'s gap). DD-PBE0's and HISS's differed from the RPA's by 2 and 5% of it (root mean squares), though their gaps are 17% wider. Where the ionised vacancy barely stays at its site, how far it settles depends on the search. ", "lab_check": "We found no measured thermodynamic level or formation energy of this defect in an amorphous film, so those and their trends with composition are unchecked. In crystalline ZnO, each method makes the vacancy deep, with no stable +1 charge, as is observed. Its filled level's depth there was 32% (1.0 eV) less than its absorption peak's energy in HSE06, which misses our bar of 0.8 eV, and 9 to 11% less in DD-PBE0 and HISS. With no bar set, 53 neutral vacancies' filled levels in amorphous InGaZnO₄ were compared with the mean optical depths of states in two sorts of transistor, which were put down to vacancies only by comparison with DFT. On average HSE06's were 17 and 31% too shallow, DD-PBE0's 36 and 13% too deep, and HISS's within 15%. HSE06's gap of amorphous InGaZnO₄ is 21% under measured ones, and DD-PBE0's and HISS's are 8 to 9% over.", "cell": {"atoms": "In24 Ga24 Zn24 O96", "side_Å": 12.92, "film's_density_g/cm³": 5.84}, "site": "cell 3, site 113 (InGa2), an O that was chosen at random, apart from its cell's others", "that_O_in_the_perfect_film": {"its_metals_(and_how_many_O_each_has)": "Ga at 1.84 Å (4 O), Ga at 1.87 Å (4 O), In at 2.24 Å (5 O)", "Bader_charge_e": -1.31, "electron's_potential_energy_over_the_mean_at_O_eV": -0.43, "atoms_within_3.5_Å_xyz": "O 0.00 0.00 0.00; Ga -1.50 0.36 -1.00; Ga 1.00 -1.58 -0.09; In -0.19 -0.04 2.23; O 1.07 -1.68 1.77; O -1.86 1.93 -0.13; O -0.08 -2.94 -0.58; O -2.42 -1.16 -1.37; In -0.01 2.99 0.42; O 0.09 2.06 2.33; O 2.67 -1.44 -0.75; O -1.57 1.30 -2.69; O -2.32 0.50 2.45; O 1.98 2.88 -0.17"}, "cell's_gap_eV": {"r²SCAN": 1.26, "HSE06": 2.38, "DD-PBE0": 3.33, "HISS": 3.27, "HSE06, relaxed": 2.4}, "calculated_static_permittivity_in_the_correction": 13.1, "charges": [{"charge": "+2", "starting_structures": "27, of which 6 went to another place or bonding", "has_settled_at_another_O_site": {"its_metals_(and_how_many_O_each_has)": "Ga at 1.83 Å (4 O), Ga at 1.88 Å (4 O), In at 2.20 Å (5 O)", "Bader_charge_e": -1.33, "electron's_potential_energy_over_the_mean_at_O_eV": -0.4}, "from_the_chosen_site_Å": 2.69, "film's_change": {"furthest_move": "O by 2.08 Å", "move_over_0.5_Å": "2 O, 3 Ga, 2 Zn and 1 In", "bonds_broken": "2 In–O, 2 Ga–O and 2 Zn–O", "bonds_made": "2 In–O, 5 Ga–O and 2 Zn–O"}, "atoms_within_3.5_Å_xyz": "In 1.88 0.69 0.52; O 1.34 -1.48 0.62; Ga 0.00 1.18 -2.33; O 1.63 1.50 -1.45; Ga -0.18 -2.58 0.82; O -1.25 2.04 -1.30; O -1.54 1.50 1.71; O -1.11 -1.53 1.99; Ga -2.33 1.49 0.07; O 0.00 -0.62 -2.76; Zn 0.20 1.22 2.73; O 1.09 2.51 1.45; O -3.28 -0.01 -0.38; O -0.74 -3.14 -0.89; O 2.11 0.29 2.60; Zn -1.24 -2.15 -2.42", "formation_energy_eV": {"r²SCAN": 3.28, "HSE06": 3.41, "DD-PBE0": 4.24, "HISS": 4.39, "HSE06, relaxed": 3.48}, "of_which_the_images'_correction_in_r²SCAN_eV": 0.25, "a_lower_form_one_hop_away": {"hop": "the vacancy moves", "barrier_in_r²SCAN_eV": 0.22, "formation_energy_eV": {"r²SCAN": 2.2, "HSE06": 2.3, "DD-PBE0": 3.12, "HISS": 3.2, "HSE06, relaxed": 2.4}}, "formation_energy_at_the_chosen_site,_before_it_settles_eV": {"r²SCAN": 4.07, "HSE06": 4.33, "DD-PBE0": 5.19, "HISS": 5.47, "HSE06, relaxed": 4.37}}, {"charge": "+1", "starting_structures": "6, of which 1 gave electrons to the conduction band", "trapped_electrons": {"of_the_highest_filled_level": "Ga with 4 O has 21% (and gains 0.33 e), In with 4 O has 19% (and gains 0.34 e)", "closest_of_those_metals": "Ga–In at 2.99 Å, against 3.51 in the perfect film"}, "film's_change": {"furthest_move": "Ga by 1.97 Å", "move_over_0.5_Å": "2 Ga, 1 Zn and 1 In", "bonds_broken": "1 In–O, 1 Ga–O and 1 Zn–O", "bonds_made": "1 In–O, 4 Ga–O and 1 Zn–O"}, "trapped_electrons'_Kohn–Sham_level_eV": {"r²SCAN": -0.72, "HSE06": -1.31, "DD-PBE0": -2.18, "HISS": -1.91, "HSE06, relaxed": -1.31}, "formation_energy_eV": {"r²SCAN": 4.1, "HSE06": 4.18, "DD-PBE0": 4.65, "HISS": 5.02, "HSE06, relaxed": 4.22}, "of_which_the_images'_correction_in_r²SCAN_eV": 0.09}, {"charge": "0", "starting_structures": "34", "trapped_electrons": {"of_the_highest_filled_level": "Ga with 3 O has 23% (and gains 0.66 e), In with 4 O has 17% (and gains 0.51 e)", "closest_of_those_metals": "Ga–In at 2.63 Å, against 3.51 in the perfect film"}, "film's_change": {"furthest_move": "Ga by 1.64 Å", "move_over_0.5_Å": "2 Ga, 1 Zn, 1 O and 1 In", "bonds_broken": "1 In–O, 1 Ga–O and 1 Zn–O", "bonds_made": "1 In–O, 3 Ga–O and 1 Zn–O"}, "atoms_within_3.5_Å_xyz": "Ga -1.77 -0.09 0.57; In 0.34 -0.04 2.14; O -1.81 1.73 -0.10; O 1.49 -1.66 1.58; O -2.47 -1.10 -0.92; Ga 1.58 -2.50 -0.09; In -0.10 2.98 0.38; O -0.08 -3.06 -0.50; O 0.09 2.13 2.34; O 2.80 -1.50 -0.93; O 1.92 2.78 -0.13", "trapped_electrons'_Kohn–Sham_level_eV": {"r²SCAN": -0.82, "HSE06": -1.47, "DD-PBE0": -2.33, "HISS": -2.04, "HSE06, relaxed": -1.52}, "formation_energy_eV": {"r²SCAN": 3.72, "HSE06": 3.5, "DD-PBE0": 3.56, "HISS": 3.98, "HSE06, relaxed": 3.52}, "a_lower_form_one_hop_away": {"hop": "the vacancy moves", "barrier_in_r²SCAN_eV": 1.66, "formation_energy_eV": {"r²SCAN": 3.08, "HSE06": 2.92, "DD-PBE0": 2.97, "HISS": 3.3, "HSE06, relaxed": 2.94}}}], "level_(+2/0)_from_the_conduction_edge_eV": {"r²SCAN": 0.22, "HSE06": 0.05, "DD-PBE0": -0.34, "HISS": -0.21, "HSE06, relaxed": 0.02}, "that_level_with_the_lower_forms_one_hop_away_eV": {"r²SCAN": 0.44, "HSE06": 0.31, "DD-PBE0": -0.08, "HISS": 0.05, "HSE06, relaxed": 0.27}, "stable_charge_at_the_conduction_edge,_before_any_hop": {"r²SCAN": "+2", "HSE06": "+2", "DD-PBE0": "0", "HISS": "0", "HSE06, relaxed": "+2"}, "those_methods_agree_on_it": false, "levels_with_every_charge_at_the_chosen_site_eV": {"(+2/0)": {"r²SCAN": -0.17, "HSE06": -0.41, "DD-PBE0": -0.81, "HISS": -0.74, "HSE06, relaxed": -0.43}, "(+2/+1)": {"r²SCAN": 0.03, "HSE06": -0.15, "DD-PBE0": -0.54, "HISS": -0.44, "HSE06, relaxed": -0.15}, "(+1/0)": {"r²SCAN": -0.38, "HSE06": -0.68, "DD-PBE0": -1.09, "HISS": -1.05, "HSE06, relaxed": -0.71}}, "correlation_energy_U_there,_the_second_electron's_level_less_the_first's_eV": {"r²SCAN": -0.41, "HSE06": -0.53, "DD-PBE0": -0.55, "HISS": -0.61, "HSE06, relaxed": -0.56}, "notes": ["At charge +2, the film doesn't go back once the defect is undone, but in r²SCAN stays 0.15 eV over where it began.", "At charge +1, the program warns of unconfirmed_state in HSE06, DD-PBE0 and HISS.", "At charge 0, the film doesn't go back once the defect is undone, but in r²SCAN stays 0.15 eV over where it began.", "In HISS, the other charge is the stable one after that hop."], "note_on_the_runs": "A run of rough relaxations has up to four, with the time of all and the steps of the longest.", "run_times": ["rough r²SCAN relaxations of a search, in our DFT code, 12 runs (167 to 168 atoms): 67 to 596 s each on 4 vCPUs (AMD EPYC, Intel Xeon).", "relaxations with a learned potential, and not DFT, 2 runs (167 atoms): 6 to 7 s each on one shared H100.", "rough r²SCAN relaxations of a search, in our DFT code, 34 runs (167 to 168 atoms): 40 to 822 s each on 8 vCPUs (AMD EPYC).", "r²SCAN relaxation and single point, in our DFT code, 7 runs (167 to 168 atoms): 182 to 629 s each on 8 vCPUs (AMD EPYC).", "single points in HSE06, DD-PBE0, HISS, with the search for lower states, in our DFT code, 5 runs (167 to 168 atoms): 38 to 163 s each on one H200.", "HSE06 relaxation and single point, in our DFT code, 5 runs (167 to 168 atoms): 21 to 66 s each on one H200.", "the molecule O₂ in each method, in our DFT code (2 atoms): 231 s on 8 vCPUs (AMD EPYC).", "r²SCAN force constants by finite differences, in our DFT code (168 atoms): 212 s on 8 vCPUs (AMD EPYC).", "single points in r²SCAN, HSE06, DD-PBE0, HISS, with the search for lower states, in our DFT code (168 atoms): 125 s on one H200.", "single points in HSE06, with the search for lower states, in our DFT code (168 atoms): 37 s on one H200."]}